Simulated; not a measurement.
{"formula": "Cs2TeO3", "space_group": "P321", "property": "Seebeck coefficient against doping and temperature", "of": {"carriers": "holes"}, "method": {"name": "Boltzmann equation at a constant relaxation time, on r²SCAN's bands with spin–orbit coupling and without rVV10", "program": "The DFT code and BoltzTraP2 26.3.1", "known_error": "In our only tests with gaps over 1 eV in r²SCAN, on three oxides and TiCoSb, whose gaps reach 2.2 eV, it fell short of all 14 measured coefficients, typically by a third."}, "notes": ["BoltzTraP2 interpolated the bands from 103 k-points that symmetry leaves distinct, and misses further points near the edges by about 1 meV.", "Each mass is that of one parabolic band with as many holes and the same conductivity or Seebeck coefficient.", "The values without an axis are for grains of all orientations side by side.", "While one sign of carrier conducts, the coefficient depends on how the relaxation time changes with energy, and not on its length. The second set of values has scattering in proportion to the density of states, which in doped crystals missed measurements by more, nearly always falling short, and sometimes had the wrong sign.", "Doping only moves the Fermi level in the static crystal's bands, which is crude at 10²¹ per cm³. Phonon drag and polarons are left out, and whether the crystal can be so doped or so heated isn't calculated.", "The remaining notes are on the crystal's structure and ground state.", "The gap in r²SCAN+rVV10 is typically 20 to 30% too narrow, by our tests."], "caution": "Some of these results are doubtful; see the notes after them.", "values": {"net_doping_per_cm3": [1e+18, 1e+19, 1e+20, 1e+21], "seebeck_coefficient_microvolt_per_K": {"300 K": [723, 525, 328, 138], "600 K": [781, 582, 384, 185], "900 K": [802, 603, 404, 203]}, "seebeck_coefficient_with_scattering_by_density_of_states_microvolt_per_K": {"300 K": [673, 475, 279, 104], "600 K": [752, 554, 356, 162], "900 K": [786, 588, 390, 192]}, "seebeck_coefficient_by_axis_microvolt_per_K": {"a": {"300 K": [698, 500, 302, 113], "600 K": [766, 567, 369, 173], "900 K": [796, 597, 399, 200]}, "c": {"300 K": [741, 543, 345, 153], "600 K": [789, 591, 392, 192], "900 K": [805, 606, 407, 205]}}, "conductivity_over_relaxation_time_1e18_per_ohm_m_s": {"300 K": [0.0072, 0.072, 0.71, 6.1], "600 K": [0.0049, 0.049, 0.48, 4.3], "900 K": [0.0035, 0.035, 0.35, 3.2]}, "conductivity_over_relaxation_time_by_axis_1e18_per_ohm_m_s": {"a": {"300 K": [0.0046, 0.045, 0.44, 3.3], "600 K": [0.0026, 0.026, 0.25, 2.2], "900 K": [0.0018, 0.018, 0.18, 1.6]}, "c": {"300 K": [0.013, 0.13, 1.2, 12], "600 K": [0.0094, 0.094, 0.93, 8.7], "900 K": [0.007, 0.07, 0.7, 6.5]}}, "fermi_level_below_the_valence_band_top_eV": {"300 K": [-0.16, -0.1, -0.04, 0.03], "600 K": [-0.38, -0.26, -0.14, -0.01], "900 K": [-0.61, -0.43, -0.25, -0.06]}, "conductivity_mass_in_electron_masses": {"300 K": [3.9, 3.9, 4.0, 4.6], "600 K": [5.8, 5.8, 5.9, 6.5], "900 K": [8.0, 8.0, 8.1, 8.8]}, "seebeck_mass_in_electron_masses": {"300 K": [5.9, 5.9, 5.9, 5.5], "600 K": [4.6, 4.6, 4.6, 4.2], "900 K": [3.6, 3.6, 3.6, 3.3]}, "highest_power_factor_over_relaxation_time_1e10_W_per_m_K2_s": {"300 K": 13, "600 K": 15, "900 K": 13}, "doping_at_that_power_factor_per_cm3": {"300 K": 6e+20, "600 K": 9e+20, "900 K": 1e+21}, "seebeck_coefficient_at_that_power_factor_microvolt_per_K": {"300 K": 178, "600 K": 192, "900 K": 203}, "gap_of_these_bands_eV": 3.87}, "structure": {"cell": {"a": 6.721, "c": 7.867}, "sites": [["Cs", "1a", 0, 0, 0], ["Cs", "1b", 0, 0, 0.5], ["Cs", "2d", "1/3", "2/3", 0.1342], ["Te", "2d", "1/3", "2/3", 0.6573], ["O", "6g", 0.14, 0.3898, 0.7653]], "relaxed_in": "r²SCAN+rVV10", "starting_structure": "a calculated one from the Materials Project"}, "ground_state": {"method": "r²SCAN+rVV10", "program": "dft", "energy_above_hull_meV_per_atom": 0, "magnetic_order": "none"}, "notes_on_the_results": {"notes": ["The bands have a gap of 3.87 eV, against a gap of 3.88 eV without spin–orbit coupling.", "Within 0.3 eV of their top, the valence bands have maxima at L (3 valleys), at A (one valley, 0.01 eV lower), at H (2 valleys, in one spin–orbit branch, 0.09 eV lower) and at a point near k = (0.17, 0.17, 0.5) (6 valleys, in one spin–orbit branch, 0.10 eV lower). Here k is in the reciprocal axes of the conventional cell. Valleys with a barrier of under 15 meV between them count as one. Where the coupling parts the spins, a valley that is named for a point may lie beside it.", "The highest power factor is sought among the dopings of 10¹⁷ to 10²¹ per cm³ that give the coefficient the carriers' own sign, and leave the Fermi level within 0.5 eV of the gap. At 900 K it is still rising at one of those limits."]}, "run_times": {"this_property": ["r²SCAN single point, 2 runs (12 atoms): 9 s (36 k-points) and 19 s (144 k-points) on 4 vCPUs (AMD EPYC).", "r²SCAN single point with band energies, 4 runs (12 atoms, 36 k-points): from 11 s (bands at 15 k-points) to 20 s (bands at 40 k-points) on 4 vCPUs (AMD EPYC), summing to 64 s.", "r²SCAN+SOC single point with band energies, 2 runs (12 atoms, 36 k-points): 17 s (bands at 24 k-points) and 49 s (bands at 119 k-points) on 16 vCPUs (AMD EPYC).", "BoltzTraP2, band interpolation and Boltzmann transport (12 atoms, 24 bands, 103 irreducible k-points): 5 s on 4 vCPUs (Intel Xeon).", "BoltzTraP2, band interpolation and search for valleys (12 atoms, 24 bands, 103 irreducible k-points): 2 s on 4 vCPUs (Intel Xeon).", "Together these used 24 vCPU-minutes."]}}